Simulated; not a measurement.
{"formula": "BaIrAgGa2", "space_group": "P4/mmm", "property": "optical response and colour of a metal", "method": {"name": "r²SCAN", "program": "dft", "known_error": "In our tests on 21 metals, its reflectance near 633 nm missed the measured one by 4 percentage points in the median, but by 19 to 28 in copper, TiN and AuAl₂, and in an earlier test by 38 in VN."}, "notes": ["The spectrum is that of independent particles, without local fields or spin–orbit coupling. The free electrons' damping isn't calculated, but taken as 0.1 eV. The transitions between bands are smeared by 0.1 eV, and their lifetimes, which would smooth peaks and dips, are left out.", "A reflectance is a flat surface's at normal incidence, and the colour is that of its mirror reflection in daylight. They and ε are means over polarisations. The film is free-standing and has that mean ε, and the sunlight is AM1.5G. The sphere is far smaller than the wavelength, and a value for a range is a mean over photon energy.", "r²SCAN puts the filled d bands of Ag too high, so any transitions from them begin too low, in a true metal by some tenths of an eV.", "The lowest plasmon is taken as the first energy at which ε₁ rises through zero with an ε₂ under 2, or under 5 if that zero is sharp. The strongest peak of energy loss can lie far higher. Over 8 eV ε₁ often grazes zero, so the plasmon can be many eV wide, and another zero could have counted. Its energy hasn't been tested against measurement."], "structure": {"cell": {"a": 4.754, "c": 5.378}, "sites": [["Ba", "1a", 0, 0, 0], ["Ir", "1d", 0.5, 0.5, 0.5], ["Ag", "1c", 0.5, 0.5, 0], ["Ga", "2e", 0, 0.5, 0.5]], "relaxed_in": "r²SCAN", "starting_structure": "a calculated one from the Alexandria database"}, "values": {"unscreened_plasma_energy_of_free_electrons_eV": 2.77, "least_unscreened_plasma_energy_over_polarisations_eV": 2.23, "polarisation_of_plasmon_and_onset": "across c", "lowest_plasmon_eV": 11.88, "interband_onset_eV": null, "reflectance_percent": {"450 nm": 43, "550 nm": 40, "633 nm": 38, "650 nm": 38}, "permittivity_at_633_nm": {"ε1": 12, "ε2": 9.3}, "interband_ε2": {"0.5 eV": 2.1, "0.75 eV": 1.8, "1 eV": 1.8, "1.25 eV": 3.0, "1.5 eV": 6.0, "2 eV": 9.3, "3 eV": 18, "5 eV": 7.8}, "colour_CIELAB": {"L*": 69, "a*": 1, "b*": -4, "C*": 4}, "sunlight_absorbed_by_an_opaque_piece_percent": 63, "daylight_through_a_10_nm_film_percent": 34, "width_of_hyperbolic_range_eV": 0.0, "absorption_of_a_small_sphere_in_water_um2_per_um3": {"400 to 700 nm": 8.7, "700 to 1350 nm": 2.5}, "mean_interband_ε2_from_800_to_2500_nm": 2.8}, "ground_state": {"method": "r²SCAN", "program": "dft", "energy_above_hull_meV_per_atom": 50, "magnetic_order": "none"}, "notes_on_the_results": {"notes": ["The free electrons' plasma energy is 2.77 eV (3.0 across c and 2.2 along c). The plasmon is given for light polarised across c, where the crystal conducts best. That polarisation's ε₁ first rises through zero at 0.77 eV, but with an ε₂ of 4.3 that is too damped to count as a plasmon. With such a loss a zero counts only if its width is under a fifth of its energy, and this one's width is 0.20 eV, which depends on the assumed damping. The lowest zero that is sharp, or has little loss, is the plasmon at 11.88 eV. By axis, the lowest plasmons are: none under 8 eV (a zero at 0.77 eV is too damped) across c and 0.74 eV along c.", "Up to 8 eV, the mean ε₂ of the transitions between bands has a local peak of 18 at 3.0 eV. For light polarised across c, the ε₂ of the transitions between bands is already over 1 at 0.3 eV, the lowest energy that is looked at, so no onset is given. A clear window, in which it stays under 1 just above the plasmon, is looked for only where the plasmon lies under 5 eV.", "At 633 nm, depending on the polarisation, it reflects 40% across c and 34% along c, a contrast of 6 points.", "Between 0.5 and 5 eV, a small sphere of it in water absorbs with its most prominent peak at 0.68 eV, where its cross-section for each volume is 17 μm² per μm³ and ε is −2.2 + 2.4i for the polarisation that absorbs most. By 5 eV that cross-section has risen further, to 64. The sphere's plasmon needs ε₁ near −3.5 and a small ε₂.", "From 3.35 eV to 4.33 eV, ε₁ is negative for one polarisation and positive for another, and that is the widest of several such stretches. But to count as hyperbolic it has to be larger in size than ε₂ in both, and no such range is 0.05 eV wide. Within that stretch it comes nearest at 4.04 eV, where ε is −1.6 + 10i across c and 2.7 + 10i along c."]}, "run_times": {"this_property": ["r²SCAN single point with independent-particle optics (5 atoms, 490 k-points, 245-point k-mesh for the optics, 82 bands, k·p interpolation between the k-points): 54 s on 4 vCPUs (AMD EPYC)."]}}